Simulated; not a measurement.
{"formula": "CoO", "space_group": "Fm-3m", "property": "sound speeds, the Debye temperature, and rough estimates of the thermal conductivity", "method": {"name": "Christoffel's equation for sound, starting from the crystal as relaxed in BEEF-vdW", "program": "VASP 6.6.1", "in_general": "The elastic constants, from strained cells in the ground state's own method, give the speeds and the Debye temperature. Cahill's model gives the conductivity of a glass, and Slack's formula a rough one for the crystal, with no scattering calculated and the anharmonicity guessed from Poisson's ratio. In our test on 51 measured crystals, with r²SCAN's elastic constants, Slack's was typically off by a factor of 2.6, either way. The ground state's own program gives the stresses. Our own scripts fit the elastic constants to them, and apply the published formulas.", "caveats": ["The ground state's runs didn't search the filling of the open d or f shell, so a state of lower energy, perhaps with a gap, may have been missed."]}, "structure": {"cell": {"a": 4.285}, "sites": [["Co", "4a", 0, 0, 0], ["O", "4b", 0.5, 0.5, 0.5]], "relaxed_in": "BEEF-vdW", "starting_structure": "a measured one from the Crystallography Open Database"}, "values": {"longitudinal_sound_speed_of_a_polycrystal_in_km/s": null, "shear_sound_speed_of_a_polycrystal_in_km/s": null, "Debye_mean_of_the_sound_speeds_in_km/s": null, "highest_sound_speed_in_any_direction_in_km/s": null, "lowest_sound_speed_in_any_direction_in_km/s": null, "acoustic_impedance_of_a_polycrystal_in_MRayl": null, "Debye_temperature_from_the_elastic_constants_in_K": null, "least_lattice_thermal_conductivity_at_300_K_by_Cahill's_model_in_W/(m_K)": null, "lattice_thermal_conductivity_at_300_K_by_Slack's_formula_in_W/(m_K)": null}, "notes_on_the_results": {"notes": ["Sound, from the elastic constants by VASP's BEEF-vdW: not settled. The energy jumps in a strained cell, as it does where the electrons end in another state, so the stresses give no reliable elastic constants."]}, "run_times": {"this_calculation": ["The learned potential PET-OMat, finite-difference Hessian to precondition DFT's relaxation, 5 runs (4 atoms): 1 to 2 s each on 4 vCPUs (AMD EPYC), summing to 7 s.", "VASP, BEEF-vdW relaxation in a fixed cell for the elastic constants, 5 runs (4 atoms, 24×24×24 k-mesh, spin-polarised, 1 step): 13 min to 1.7 h each on 16 vCPUs, summing to 5.6 h.", "Together these used 90 vCPU-hours."]}}